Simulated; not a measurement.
{"formula": "CaMn2Bi2", "space_group": "P-3m1", "property": "refractive index and optical absorption", "method": {"name": "r²SCAN+rVV10 by independent particles, moved to HSE06's gap, without excitons, local fields, phonons or spin–orbit coupling", "program": "dft", "known_error": "In our test on PbTe, whose gap spin–orbit coupling nearly closes, this method falsely made it a solar cell of 28% efficiency."}, "notes": ["Spin–orbit coupling, which is left out, may change the gap and this spectrum.", "HSE06 can hold up moments and open a false gap in a compound that is really a metal, as many with one d electron or a mixed valence are.", "The onsets share the error of HSE06's gap. In our tests on 44 magnetic insulators of 3d metals, HSE06 missed the measured gap, mostly an edge of absorption, by 0.7 eV on average, and was usually too wide.", "The remaining notes are on the crystal's structure and ground state.", "The ground state's two gaps alone don't show whether spin–orbit coupling has inverted the bands.", "Without spin–orbit coupling, the gap in r²SCAN+rVV10 of a compound of Pb, Bi or Po can be far wider than the real one, as it is in PbTe and Bi₂Te₃.", "With spin–orbit coupling a gap in r²SCAN+rVV10 is usually too narrow, unless the bands are inverted, so it needn't be nearer the real one than the gap without.", "r²SCAN+rVV10 can choose the wrong magnetic order, or give one to a crystal that really has none."], "caution": "Some of these results are doubtful; see the notes after them.", "structure": {"cell": {"a": 4.596, "c": 7.561}, "sites": [["Ca", "1a", 0, 0, 0], ["Mn", "2d", "1/3", "2/3", 0.3834], ["Bi", "2d", "1/3", "2/3", 0.7519]], "relaxed_in": "r²SCAN+rVV10", "starting_structure": "a calculated one from the Materials Project"}, "values": {"refractive_index_at_long_wavelengths": 3.5, "electronic_permittivity": 12.2, "refractive_index_at_589_nm": 4.15, "refractive_index_at_589_nm_by_polarisation": {"across c": 3.84, "along c": 4.71}, "birefringence_at_long_wavelengths": 0.074, "birefringence_at_589_nm": 0.87, "abbe_number": null, "onset_of_direct_absorption_at_1_per_μm_eV": 1.24, "onset_above_band_gap_eV": 0.34, "onset_of_direct_absorption_at_10_per_μm_eV": 1.72, "direct_absorption_at_589_nm_per_μm": 21, "efficiency_of_an_ideal_solar_cell_0.5_μm_thick_by_direct_absorption_percent": 21.1}, "ground_state": {"method": "r²SCAN+rVV10", "program": "dft", "energy_above_hull_meV_per_atom": 8, "magnetic_order": "antiferromagnetic"}, "notes_on_the_results": {"notes": ["Spin–orbit coupling takes much of r²SCAN+rVV10's gap, so this spectrum, which lacks it, may be far from the real one.", "Every transition is moved up by 0.25 eV, which makes the least direct gap 1.22 eV, as in HSE06. The band gap in HSE06 is 0.90 eV, and without phonons nothing is absorbed between the two.", "The transition across r²SCAN+rVV10's least direct gap, at Γ, is allowed: its Kane energy 2|p|²/m is 7.57 eV, as a mean over polarisations (11 across c and 0.00 along c). That is summed over the 2 transitions within about 0.03 eV of the lowest.", "Some polarisation reaches 1 per μm at 1.23 eV, and at 1.43 eV all of them do, a spread of 0.20 eV. By axis, it is first reached at 1.23 eV across c and 1.43 eV along c.", "Up to 8 eV, the mean ε₂, smoothed by 0.1 eV, has a peak of 17 at 3.0 eV.", "Light of 589 nm lies above the direct gap, so the index there is the real part of a complex one, which we haven't tested and which can change fast with the wavelength. The mean index rises by 0.0795 from 656 to 486 nm, for an Abbe number of 39.6, which doesn't count, since the crystal absorbs at or near those wavelengths.", "Sunlight (AM1.5G) offers 52.1 mA/cm² above the band gap of 0.90 eV, of which a film 500 nm thick on a mirror, with no reflection at its front, absorbs 38.0 by direct transitions. With only the radiative loss of a perfect absorber with that gap, a film's efficiency would be 21.1%. With so indirect a gap a real film also absorbs with a phonon's help, as silicon does, and could be far more efficient.", "In a magnet one shift for all transitions is crude, and those within an ion's own shell, which colour many such crystals, are missing. With Bi, spin–orbit coupling could lower the edge by anything from almost nothing to about 1.2 eV, and no value from this spectrum is corrected for that. If p, d or f levels of Bi form a band edge, spin–orbit coupling mixes them, which can shrink the spread between polarisations."]}, "run_times": {"this_property": ["HSE06 single point with band energies (5 atoms, 75 k-points, bands at 4 k-points, spin-polarised): 45 s on 16 vCPUs (AMD EPYC).", "HSE06 single point (5 atoms, 75 k-points, spin-polarised): 15 s on 16 vCPUs (AMD EPYC).", "r²SCAN+rVV10 single point with independent-particle optics (5 atoms, 384 k-points, 76 bands, k·p interpolation between the k-points, spin-polarised): 1.7 min on 4 vCPUs (AMD EPYC).", "r²SCAN+rVV10 single point with independent-particle optics (5 atoms, 384 k-points, 1 k-point for the optics, 24 empty bands, spin-polarised): 58 s on 4 vCPUs (AMD EPYC).", "Together these used 27 vCPU-minutes."]}}